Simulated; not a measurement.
{"formula": "HfPdCuAl", "space_group": "F-43m", "property": "optical response and colour of a metal", "method": {"name": "r²SCAN", "program": "dft", "known_error": "In our tests on 21 metals, its reflectance near 633 nm missed the measured one by 4 percentage points in the median, but by 19 to 28 in copper, TiN and AuAl₂, and in an earlier test by 38 in VN."}, "notes": ["The spectrum is that of independent particles, without local fields or spin–orbit coupling. The free electrons' damping isn't calculated, but taken as 0.1 eV. The transitions between bands are smeared by 0.1 eV, and their lifetimes, which would smooth peaks and dips, are left out.", "A reflectance is a flat surface's at normal incidence, and the colour is that of its mirror reflection in daylight. They and ε are means over polarisations. The film is free-standing and has that mean ε, and the sunlight is AM1.5G. The sphere is far smaller than the wavelength, and a value for a range is a mean over photon energy. The dip is the lowest clear local minimum from 390 to 750 nm, and its place is only rough.", "r²SCAN puts the filled d bands of Cu too high, so any transitions from them begin too low, in a true metal by some tenths of an eV.", "The lowest plasmon is taken as the first energy at which ε₁ rises through zero with an ε₂ under 2, or under 5 if that zero is sharp. The strongest peak of energy loss can lie far higher. Over 8 eV ε₁ often grazes zero, so the plasmon can be many eV wide, and another zero could have counted. Its energy hasn't been tested against measurement."], "values": {"unscreened_plasma_energy_of_free_electrons_eV": 4.25, "lowest_plasmon_eV": 15.47, "interband_onset_eV": 0.42, "reflectance_percent": {"450 nm": 34, "550 nm": 44, "633 nm": 57, "650 nm": 58}, "permittivity_at_633_nm": {"ε1": -5.1, "ε2": 15}, "dip_in_reflectance": {"wavelength_nm": 470, "reflectance_percent": 33}, "interband_ε2": {"0.5 eV": 5.9, "0.75 eV": 26, "1 eV": 35, "1.25 eV": 31, "1.5 eV": 26, "2 eV": 13, "3 eV": 11, "5 eV": 13}, "plasmonic_quality_−ε1/ε2_at_633_nm": 0.35, "colour_CIELAB": {"L*": 73, "a*": 8, "b*": 12, "C*": 15}, "sunlight_absorbed_by_an_opaque_piece_percent": 48, "daylight_through_a_10_nm_film_percent": 39, "absorption_of_a_small_sphere_in_water_um2_per_um3": {"400 to 700 nm": 18, "700 to 1350 nm": 5.1}, "mean_interband_ε2_from_800_to_2500_nm": 27}, "structure": {"cell": {"a": 6.285}, "sites": [["Hf", "4a", 0, 0, 0], ["Pd", "4c", 0.25, 0.25, 0.25], ["Cu", "4d", 0.75, 0.75, 0.75], ["Al", "4b", 0.5, 0.5, 0.5]], "relaxed_in": "r²SCAN", "starting_structure": "a calculated one from the Alexandria database"}, "ground_state": {"method": "r²SCAN", "program": "dft", "energy_above_hull_meV_per_atom": 15, "magnetic_order": "none"}, "notes_on_the_results": {"notes": ["The mean ε₁ first rises through zero at 0.60 eV, but with an ε₂ of 27 that is too damped to count as a plasmon. The lowest zero that is sharp, or has little loss, is the plasmon at 15.47 eV.", "Up to 8 eV, the mean ε₂ of the transitions between bands has local peaks of 35 at 1.1 eV and 14 at 4.0 eV. It first reaches 1 at 0.42 eV. A clear window, in which it stays under 1 just above the plasmon, is looked for only where the plasmon lies under 5 eV.", "Between 0.5 and 5 eV, a small sphere of it in water absorbs with its most prominent peak at 2.37 eV, where its cross-section for each volume is 23 μm² per μm³ and ε is 0.63 + 9.1i. By 5 eV that cross-section has risen further, to 39. The sphere's plasmon needs ε₁ near −3.5 and a small ε₂."]}, "run_times": {"this_property": ["r²SCAN single point with independent-particle optics (4 atoms, 1,024 k-points, 30 empty bands, k·p interpolation between the k-points): 96 s on 4 vCPUs (AMD EPYC)."]}}